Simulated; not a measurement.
{"formula": "LuIr2", "space_group": "Fd-3m", "property": "relaxed structure and ground state", "method": {"name": "optB86b-vdW", "program": "VASP 6.6.1", "in_general": "The crystal is relaxed with density functional theory in VASP, a plane-wave PAW code, using optB86b-vdW, a nonlocal van der Waals functional, with spin. DFT starts from a learned potential's guess (PET-MAD or PET-OMat) where that lies near the starting structure, and from the starting structure too where the guess goes far. A few collinear magnetic orders are tried wherever a moment survives, and the relaxation keeps the starting symmetry unless such an order lowers it. All this is at 0 K, for perfectly ordered crystals, without zero-point energy, spin–orbit coupling or a Hubbard U. VASP gives the energies, forces and stresses, and our own optimiser moves the atoms and the cell, with the stress corrected for the finite cutoff."}, "values": {"volume_Å3_per_atom": 17.36, "density_g_per_cm3": 17.84, "formation_energy_eV_per_atom": -0.795, "band_gap_eV": 0.0, "magnetic_order": "none"}, "structure": {"origin_choice": 2, "cell": {"a": 7.469}, "sites": [["Lu", "8a", 0.125, 0.125, 0.125], ["Ir", "16d", 0.5, 0.5, 0.5]], "relaxed_in": "optB86b-vdW", "starting_structure": "a measured one from the Crystallography Open Database", "before_relaxation": {"space_group": "Fd-3m", "origin_choice": 2, "cell": {"a": 7.453}, "sites": [["Lu", "8a", 0.125, 0.125, 0.125], ["Ir", "16d", 0.5, 0.5, 0.5]]}}, "measured": ["Measured at an unlisted temperature: a = 7.453 Å (Takano et al., Solid State Communications 61, 611, 1987; COD 1522985). The relaxed volume is 0.7% larger."], "notes_on_the_results": {"notes": ["Relaxed LuIr₂: space group Fd-3m, 6 atoms in the primitive cell, 17.36 Å³ per atom, 17.84 g/cm³", "Neighbours: Lu has 12 Ir at 3.10 Å and 4 Lu at 3.23 Å. Ir has 6 Ir at 2.64 Å and 6 Lu at 3.10 Å [icosahedron].", "Formation energy: −0.795 eV per atom, from hcp Lu (space group P6_3/mmc) and fcc Ir (space group Fm-3m).", "Magnetism: no moments. No lower state came from starting with parallel or opposed spins.", "Band gap (optB86b-vdW): none, so it is a metal. The density of states at the Fermi level, averaged over about 0.1 eV, is 0.56 per eV per atom."]}, "run_times": {"this_calculation": ["VASP, optB86b-vdW single point, 9 runs: from 37 s (6 atoms, 6×6×6 k-mesh, light settings) to 5.2 min (12 atoms, 108 k-points, spin-polarised, light settings) on 16 vCPUs, summing to 13 min.", "The learned potential PET-OMat, finite-difference Hessian to precondition DFT's relaxation (6 atoms): 7 s on 4 vCPUs (Intel Xeon).", "VASP, optB86b-vdW relaxation (6 atoms, 6×6×6 k-mesh, 3 steps): 92 s on 16 vCPUs (Intel Xeon).", "VASP, optB86b-vdW single point with band energies (6 atoms, 432 k-points, bands at 45 k-points): 72 s on 16 vCPUs (AMD EPYC).", "Together these used 4.2 vCPU-hours."]}}